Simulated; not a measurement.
{"material": "amorphous NbScO₄ on GaN", "family": "amorphous insulators on GaN and silicon carbide", "design": {"channel": "GaN", "host": "Sc", "guest": "Nb", "share": 0.5, "nitrogen": 0}, "what": "one periodic stack of amorphous NbScO₄ and GaN(0001), with two interfaces", "formula": "Ga120Nb18Sc18H18N120O81", "method": "Quenched from the melt with the learned potential PET-MAD, and partly relaxed in r²SCAN with the channel's inner planes held. The barriers use this stack's line-up, HSE06 edges for the channel, and dielectric-dependent PBE0 edges for the vibrating glass. The channel is two mirrored halves, whose backs are capped with hydrogen and face each other across a gap.", "check_against_measurements": {"summary": "Barriers for holes were compared with 18 photoemission values from three groups, mostly of simple oxides on GaN. A change of insulator within one group's values was 0.63 eV off, against 1.03 eV for predicting no change, but among the metal oxides alone it was hardly better than predicting no change. Barriers for electrons failed the same check (1.6 eV off, no better than no change), and oxynitrides, the interface's own dipole and the other properties are unchecked.", "properties": {"barrier for holes": {"bar": "missed, with an error in a change of 0.63 eV, where 0.5 was allowed and predicting no change gives 1.03", "least_change_taken_as_resolved": "0.65 eV"}}, "failed": {"barrier for electrons": "an error in a change of 1.63 eV, against a bar of 0.50 and 1.60 for predicting no change"}}, "known_limit": "Against 12 measured cases on GaN and SiC, ten of this method's conduction edges were within about 0.8 eV, as often high as low. MgO's was about 3 eV too low, and that of an oxide of Al and Ti 1.5 eV too high. So a change in the barrier for electrons between insulators was no better than predicting none.", "caveats": ["By our own rule, a cell is partly crystallised if its cations' strongest Bragg peak is over half a perfect crystal's. Glassy ones have 0.15 to 0.4 of it, and some lie between.", "The hybrid's gaps of these glasses can miss those of real films by about 2 eV either way. Silica's is 9.9 eV against a measured 8.9 (Afanas'ev and Stesmans, 2000), and MgO's barriers on GaN are 2.3 eV for holes and 0.1 for electrons, against a measured 1.2 and 2.8 (Supardan and colleagues, 2019)."], "quench_ps": 13.8, "partly_crystallised": false, "strongest_bragg_peak_of_the_cations": 0.261, "barriers_ev": {"electrons": 0.907, "holes": 1.472}, "r2scan_gap_at_one_k_point_ev": 2.244, "largest_force_left_ev_angstrom": 0.425, "structure_from_learned_potential": {"lattice_angstrom": [[9.567, 5.524, 0.0], [-9.567, 5.524, 0.0], [0.0, 0.0, 52.504]], "sites_fractional": [["Ga", 0.9988, 0.4993, 0.5347], ["Ga", 0.1645, 0.8294, 0.5347], ["Ga", 0.0006, 1.0, 0.5349], ["Ga", 0.1657, 0.3323, 0.5334], ["Ga", 0.3351, 0.6678, 0.534], ["Ga", 0.3325, 0.1665, 0.534], ["Ga", 0.5015, 0.5027, 0.5345], ["Ga", 0.6685, 0.8345, 0.5339], ["Ga", 0.4988, 0.9988, 0.5338], ["Ga", 0.6646, 0.3319, 0.5342], ["Ga", 0.8321, 0.6663, 0.5343], ["Ga", 0.8321, 0.1659, 0.5336], ["N", 0.1665, 0.6642, 0.5221], ["N", 0.3314, 0.9981, 0.5222], ["N", 0.1668, 0.1662, 0.5219], ["N", 0.3342, 0.5008, 0.5223], ["N", 0.5014, 0.834, 0.5219], ["N", 0.4997, 0.3345, 0.5222], ["N", 0.667, 0.668, 0.5218], ["N", 0.8335, 0.0006, 0.5218], ["N", 0.6648, 0.1661, 0.5219], ["N", 0.8314, 0.4986, 0.5223], ["N", 0.9996, 0.8319, 0.5225], ["N", 0.9979, 0.333, 0.5222], ["Ga", 0.1667, 0.6664, 0.4851], ["Ga", 0.333, 0.9996, 0.4851], ["Ga", 0.1666, 0.1662, 0.4849], ["Ga", 0.3339, 0.5004, 0.485], ["Ga", 0.5004, 0.8335, 0.4849], ["Ga", 0.5001, 0.3336, 0.485], ["Ga", 0.6668, 0.6669, 0.4849], ["Ga", 0.8334, 1.0, 0.4849], ["Ga", 0.6664, 0.1666, 0.4849], ["Ga", 0.8332, 0.4999, 0.4851], ["Ga", 0.0001, 0.8332, 0.4853], ["Ga", 0.9996, 0.3335, 0.485], ["N", 0.0, 0.5, 0.4727], ["N", 0.1667, 0.8333, 0.4727], ["N", 0.0, 0.0, 0.4727], ["N", 0.1667, 0.3333, 0.4727], ["N", 0.3333, 0.6667, 0.4727], ["N", 0.3333, 0.1667, 0.4727], ["N", 0.5, 0.5, 0.4727], ["N", 0.6667, 0.8333, 0.4727], ["N", 0.5, 0.0, 0.4727], ["N", 0.6667, 0.3333, 0.4727], ["N", 0.8333, 0.6667, 0.4727], ["N", 0.8333, 0.1667, 0.4727], ["Ga", 0.0, 0.5, 0.4355], ["Ga", 0.1667, 0.8333, 0.4355], ["Ga", 0.0, 0.0, 0.4355], ["Ga", 0.1667, 0.3333, 0.4355], ["Ga", 0.3333, 0.6667, 0.4355], ["Ga", 0.3333, 0.1667, 0.4355], ["Ga", 0.5, 0.5, 0.4355], ["Ga", 0.6667, 0.8333, 0.4355], ["Ga", 0.5, 0.0, 0.4355], ["Ga", 0.6667, 0.3333, 0.4355], ["Ga", 0.8333, 0.6667, 0.4355], ["Ga", 0.8333, 0.1667, 0.4355], ["N", 0.1667, 0.6667, 0.4233], ["N", 0.3333, 1.0, 0.4233], ["N", 0.1667, 0.1667, 0.4233], ["N", 0.3333, 0.5, 0.4233], ["N", 0.5, 0.8333, 0.4233], ["N", 0.5, 0.3333, 0.4233], ["N", 0.6667, 0.6667, 0.4233], ["N", 0.8333, 1.0, 0.4233], ["N", 0.6667, 0.1667, 0.4233], ["N", 0.8333, 0.5, 0.4233], ["N", 0.0, 0.8333, 0.4233], ["N", 1.0, 0.3333, 0.4233], ["Ga", 0.1667, 0.6667, 0.386], ["Ga", 0.3333, 1.0, 0.386], ["Ga", 0.1667, 0.1667, 0.386], ["Ga", 0.3333, 0.5, 0.386], ["Ga", 0.5, 0.8333, 0.386], ["Ga", 0.5, 0.3333, 0.386], ["Ga", 0.6667, 0.6667, 0.386], ["Ga", 0.8333, 1.0, 0.386], ["Ga", 0.6667, 0.1667, 0.386], ["Ga", 0.8333, 0.5, 0.386], ["Ga", 0.0, 0.8333, 0.386], ["Ga", 1.0, 0.3333, 0.386], ["N", 0.0, 0.5, 0.3738], ["N", 0.1667, 0.8333, 0.3738], ["N", 0.0, 0.0, 0.3738], ["N", 0.1667, 0.3333, 0.3738], ["N", 0.3333, 0.6667, 0.3738], ["N", 0.3333, 0.1667, 0.3738], ["N", 0.5, 0.5, 0.3738], ["N", 0.6667, 0.8333, 0.3738], ["N", 0.5, 0.0, 0.3738], ["N", 0.6667, 0.3333, 0.3738], ["N", 0.8333, 0.6667, 0.3738], ["N", 0.8333, 0.1667, 0.3738], ["Ga", 0.0, 0.5, 0.3365], ["Ga", 0.1667, 0.8333, 0.3365], ["Ga", 0.0, 0.0, 0.3365], ["Ga", 0.1667, 0.3333, 0.3365], ["Ga", 0.3333, 0.6667, 0.3365], ["Ga", 0.3333, 0.1667, 0.3365], ["Ga", 0.5, 0.5, 0.3365], ["Ga", 0.6667, 0.8333, 0.3365], ["Ga", 0.5, 0.0, 0.3365], ["Ga", 0.6667, 0.3333, 0.3365], ["Ga", 0.8333, 0.6667, 0.3365], ["Ga", 0.8333, 0.1667, 0.3365], ["N", 0.1667, 0.6667, 0.3243], ["N", 0.3333, 1.0, 0.3243], ["N", 0.1667, 0.1667, 0.3243], ["N", 0.3333, 0.5, 0.3243], ["N", 0.5, 0.8333, 0.3243], ["N", 0.5, 0.3333, 0.3243], ["N", 0.6667, 0.6667, 0.3243], ["N", 0.8333, 1.0, 0.3243], ["N", 0.6667, 0.1667, 0.3243], ["N", 0.8333, 0.5, 0.3243], ["N", 0.0, 0.8333, 0.3243], ["N", 1.0, 0.3333, 0.3243], ["H", 0.3333, 1.0, 0.3049], ["H", 0.1667, 0.1667, 0.3049], ["H", 0.3333, 0.5, 0.3049], ["H", 0.5, 0.8333, 0.3049], ["H", 0.6667, 0.6667, 0.3049], ["H", 0.6667, 0.1667, 0.3049], ["H", 0.8333, 0.5, 0.3049], ["H", 0.0, 0.8333, 0.3049], ["H", 1.0, 0.3333, 0.3049], ["Ga", 0.0035, 0.503, 0.0013], ["Ga", 0.1719, 0.8375, 0.9986], ["Ga", 0.0042, 0.0037, 0.0], ["Ga", 0.1677, 0.3378, 0.0003], ["Ga", 0.3383, 0.6695, 0.9992], ["Ga", 0.3373, 0.1672, 0.9998], ["Ga", 0.5003, 0.5026, 0.0016], ["Ga", 0.6698, 0.8376, 0.0002], ["Ga", 0.5016, 0.0002, 0.0002], ["Ga", 0.6694, 0.3355, 0.0014], ["Ga", 0.8389, 0.6732, 0.0011], ["Ga", 0.8385, 0.1702, 0.001], ["N", 0.1714, 0.6715, 0.0115], ["N", 0.3362, 0.0011, 0.0125], ["N", 0.17, 0.1696, 0.0119], ["N", 0.3347, 0.502, 0.0126], ["N", 0.5048, 0.837, 0.0127], ["N", 0.5016, 0.3349, 0.0126], ["N", 0.6702, 0.6714, 0.0123], ["N", 0.8375, 0.0022, 0.0125], ["N", 0.6691, 0.1681, 0.0117], ["N", 0.8363, 0.5047, 0.0126], ["N", 0.0055, 0.8376, 0.0119], ["N", 0.0018, 0.3359, 0.0134], ["Ga", 0.168, 0.6681, 0.049], ["Ga", 0.3334, 0.9999, 0.0493], ["Ga", 0.1672, 0.1671, 0.0491], ["Ga", 0.3331, 0.5003, 0.0495], ["Ga", 0.5006, 0.8337, 0.0494], ["Ga", 0.4996, 0.333, 0.0496], ["Ga", 0.6673, 0.6677, 0.0496], ["Ga", 0.834, 0.0, 0.0495], ["Ga", 0.6667, 0.1663, 0.0494], ["Ga", 0.834, 0.5007, 0.0497], ["Ga", 0.0015, 0.8343, 0.0493], ["Ga", 0.0005, 0.3335, 0.0499], ["N", 0.0, 0.5, 0.0617], ["N", 0.1667, 0.8333, 0.0617], ["N", 0.0, 0.0, 0.0617], ["N", 0.1667, 0.3333, 0.0617], ["N", 0.3333, 0.6667, 0.0617], ["N", 0.3333, 0.1667, 0.0617], ["N", 0.5, 0.5, 0.0617], ["N", 0.6667, 0.8333, 0.0617], ["N", 0.5, 0.0, 0.0617], ["N", 0.6667, 0.3333, 0.0617], ["N", 0.8333, 0.6667, 0.0617], ["N", 0.8333, 0.1667, 0.0617], ["Ga", 0.0, 0.5, 0.0989], ["Ga", 0.1667, 0.8333, 0.0989], ["Ga", 0.0, 0.0, 0.0989], ["Ga", 0.1667, 0.3333, 0.0989], ["Ga", 0.3333, 0.6667, 0.0989], ["Ga", 0.3333, 0.1667, 0.0989], ["Ga", 0.5, 0.5, 0.0989], ["Ga", 0.6667, 0.8333, 0.0989], ["Ga", 0.5, 0.0, 0.0989], ["Ga", 0.6667, 0.3333, 0.0989], ["Ga", 0.8333, 0.6667, 0.0989], ["Ga", 0.8333, 0.1667, 0.0989], ["N", 0.1667, 0.6667, 0.1111], ["N", 0.3333, 1.0, 0.1111], ["N", 0.1667, 0.1667, 0.1111], ["N", 0.3333, 0.5, 0.1111], ["N", 0.5, 0.8333, 0.1111], ["N", 0.5, 0.3333, 0.1111], ["N", 0.6667, 0.6667, 0.1111], ["N", 0.8333, 1.0, 0.1111], ["N", 0.6667, 0.1667, 0.1111], ["N", 0.8333, 0.5, 0.1111], ["N", 0.0, 0.8333, 0.1111], ["N", 1.0, 0.3333, 0.1111], ["Ga", 0.1667, 0.6667, 0.1484], ["Ga", 0.3333, 1.0, 0.1484], ["Ga", 0.1667, 0.1667, 0.1484], ["Ga", 0.3333, 0.5, 0.1484], ["Ga", 0.5, 0.8333, 0.1484], ["Ga", 0.5, 0.3333, 0.1484], ["Ga", 0.6667, 0.6667, 0.1484], ["Ga", 0.8333, 1.0, 0.1484], ["Ga", 0.6667, 0.1667, 0.1484], ["Ga", 0.8333, 0.5, 0.1484], ["Ga", 0.0, 0.8333, 0.1484], ["Ga", 1.0, 0.3333, 0.1484], ["N", 0.0, 0.5, 0.1606], ["N", 0.1667, 0.8333, 0.1606], ["N", 0.0, 0.0, 0.1606], ["N", 0.1667, 0.3333, 0.1606], ["N", 0.3333, 0.6667, 0.1606], ["N", 0.3333, 0.1667, 0.1606], ["N", 0.5, 0.5, 0.1606], ["N", 0.6667, 0.8333, 0.1606], ["N", 0.5, 0.0, 0.1606], ["N", 0.6667, 0.3333, 0.1606], ["N", 0.8333, 0.6667, 0.1606], ["N", 0.8333, 0.1667, 0.1606], ["Ga", 0.0, 0.5, 0.1979], ["Ga", 0.1667, 0.8333, 0.1979], ["Ga", 0.0, 0.0, 0.1979], ["Ga", 0.1667, 0.3333, 0.1979], ["Ga", 0.3333, 0.6667, 0.1979], ["Ga", 0.3333, 0.1667, 0.1979], ["Ga", 0.5, 0.5, 0.1979], ["Ga", 0.6667, 0.8333, 0.1979], ["Ga", 0.5, 0.0, 0.1979], ["Ga", 0.6667, 0.3333, 0.1979], ["Ga", 0.8333, 0.6667, 0.1979], ["Ga", 0.8333, 0.1667, 0.1979], ["N", 0.1667, 0.6667, 0.2101], ["N", 0.3333, 1.0, 0.2101], ["N", 0.1667, 0.1667, 0.2101], ["N", 0.3333, 0.5, 0.2101], ["N", 0.5, 0.8333, 0.2101], ["N", 0.5, 0.3333, 0.2101], ["N", 0.6667, 0.6667, 0.2101], ["N", 0.8333, 1.0, 0.2101], ["N", 0.6667, 0.1667, 0.2101], ["N", 0.8333, 0.5, 0.2101], ["N", 0.0, 0.8333, 0.2101], ["N", 1.0, 0.3333, 0.2101], ["H", 0.3333, 1.0, 0.2295], ["H", 0.1667, 0.1667, 0.2295], ["H", 0.3333, 0.5, 0.2295], ["H", 0.5, 0.8333, 0.2295], ["H", 0.6667, 0.6667, 0.2295], ["H", 0.6667, 0.1667, 0.2295], ["H", 0.8333, 0.5, 0.2295], ["H", 0.0, 0.8333, 0.2295], ["H", 1.0, 0.3333, 0.2295], ["O", 0.6644, 0.3204, 0.5702], ["Sc", 0.8605, 0.0113, 0.5916], ["O", 0.8867, 0.9095, 0.9181], ["O", 0.229, 0.2228, 0.8684], ["O", 0.493, 0.5037, 0.8579], ["O", 0.151, 0.0158, 0.8329], ["O", 0.0004, 0.483, 0.9668], ["O", 0.291, 0.0681, 0.776], ["O", 0.3234, 0.3322, 0.6105], ["O", 0.1778, 0.826, 0.5697], ["O", 0.3297, 0.9264, 0.8252], ["O", 0.631, 0.4821, 0.9181], ["O", 0.1005, 0.0934, 0.6782], ["Nb", 0.9973, 0.3608, 0.9424], ["O", 0.5869, 0.9496, 0.8285], ["Sc", 0.4958, 0.807, 0.9415], ["O", 0.1335, 0.6941, 0.8769], ["O", 0.5195, 0.5096, 0.5697], ["Sc", 0.8404, 0.5025, 0.5922], ["O", 0.9956, 0.5171, 0.5695], ["O", 0.2934, 0.2992, 0.9153], ["Sc", 0.1917, 0.1935, 0.9466], ["O", 0.3303, 0.1524, 0.965], ["O", 0.4803, 0.9859, 0.9648], ["Sc", 0.3191, 0.9927, 0.5876], ["Sc", 0.1806, 0.8577, 0.8502], ["Nb", 0.5273, 0.7676, 0.8387], ["O", 0.6713, 0.7425, 0.8219], ["O", 0.6544, 0.9999, 0.6075], ["O", 0.8331, 0.3137, 0.9255], ["O", 0.2533, 0.2335, 0.738], ["Nb", 0.3945, 0.0957, 0.6429], ["Nb", 0.068, 0.118, 0.8479], ["O", 0.5353, 0.3076, 0.8777], ["Nb", 0.7816, 0.7233, 0.8475], ["O", 0.376, 0.6829, 0.9659], ["O", 0.6389, 0.1134, 0.8761], ["Sc", 0.1599, 0.6515, 0.5925], ["O", 0.5331, 0.6973, 0.6101], ["Nb", 0.1604, 0.3338, 0.6026], ["O", 0.7659, 0.6495, 0.8814], ["Sc", 0.3335, 0.101, 0.812], ["O", 0.7966, 0.3182, 0.6115], ["Nb", 0.4951, 0.017, 0.8532], ["O", 0.7185, 0.5266, 0.8332], ["O", 0.2173, 0.983, 0.6228], ["O", 0.173, 0.8587, 0.9632], ["Nb", 0.5526, 0.3718, 0.8435], ["O", 0.4637, 0.6705, 0.9116], ["Sc", 0.2854, 0.6581, 0.8942], ["O", 0.2485, 0.488, 0.8728], ["Sc", 0.6759, 0.2683, 0.901], ["O", 0.3491, 0.8321, 0.6096], ["O", 0.009, 0.1898, 0.9271], ["Sc", 0.5557, 0.5805, 0.8936], ["O", 0.9997, 0.0004, 0.9637], ["O", 0.5399, 0.0908, 0.6648], ["O", 0.396, 0.2396, 0.6544], ["O", 0.9999, 0.171, 0.6126], ["Nb", 0.6818, 0.1728, 0.5921], ["O", 0.1297, 0.4722, 0.9172], ["O", 0.4255, 0.8158, 0.8656], ["O", 0.2772, 0.9586, 0.6749], ["Sc", 0.476, 0.3357, 0.5914], ["Nb", 0.6784, 0.5103, 0.9517], ["O", 0.3468, 0.8438, 0.9225], ["Nb", 0.9371, 0.6207, 0.8841], ["O", 0.1063, 0.2624, 0.8269], ["O", 0.8379, 0.4336, 0.881], ["O", 0.1612, 0.3406, 0.5677], ["O", 0.3367, 0.0105, 0.8718], ["Nb", 0.2699, 0.0896, 0.7413], ["O", 0.196, 0.0129, 0.9228], ["Sc", 0.8082, 0.9639, 0.8874], ["O", 0.3513, 0.6925, 0.5693], ["Nb", 0.4925, 0.8222, 0.5932], ["O", 0.6476, 0.7763, 0.8694], ["O", 0.8075, 0.6487, 0.5694], ["O", 0.9642, 0.7332, 0.8501], ["O", 0.4994, 0.9968, 0.5697], ["Sc", 0.0131, 0.8452, 0.9398], ["Nb", 0.0971, 0.9418, 0.6855], ["O", 0.5311, 0.1883, 0.8322], ["O", 0.809, 0.1547, 0.5692], ["O", 0.6648, 0.8274, 0.5697], ["Nb", 0.8379, 0.0155, 0.9436], ["O", 0.1677, 0.4983, 0.612], ["Nb", 0.6743, 0.6644, 0.5931], ["O", 0.8942, 0.9279, 0.8525], ["O", 0.3723, 0.6209, 0.8244], ["O", 0.4968, 0.1576, 0.6103], ["O", 0.7055, 0.9896, 0.9189], ["O", 0.4374, 0.1195, 0.7231], ["Sc", 0.3418, 0.1685, 0.8957], ["O", 0.5312, 0.5139, 0.9666], ["O", 0.676, 0.3584, 0.9662], ["O", 0.1177, 0.9342, 0.7222], ["Sc", 0.2997, 0.4307, 0.8399], ["O", 0.6615, 0.5093, 0.6096], ["O", 0.6897, 0.8701, 0.9645], ["Sc", 0.0074, 0.8268, 0.625], ["O", 0.9886, 0.0045, 0.5688], ["O", 0.8571, 0.1683, 0.9658], ["Nb", 0.4457, 0.0116, 0.6957], ["O", 0.9697, 0.1519, 0.8763], ["O", 0.393, 0.3151, 0.8224], ["Nb", 0.3494, 0.991, 0.9412], ["O", 0.1536, 0.3305, 0.9656], ["O", 0.9759, 0.8081, 0.6624], ["O", 0.4668, 0.8772, 0.7065], ["O", 0.9997, 0.658, 0.6122], ["O", 0.8308, 0.8214, 0.6101], ["O", 0.8396, 0.6789, 0.9645], ["Sc", 0.1445, 0.3163, 0.8956], ["O", 0.9586, 0.6762, 0.9175], ["O", 0.4783, 0.1462, 0.92], ["O", 0.3494, 0.1666, 0.569]]}, "structure_after_r2scan": {"lattice_angstrom": [[9.567, 5.524, 0.0], [-9.567, 5.524, 0.0], [0.0, 0.0, 52.504]], "sites_fractional": [["Ga", 0.9998, 0.5004, 0.5347], ["Ga", 0.1653, 0.8303, 0.5345], ["Ga", 0.001, 0.0004, 0.5349], ["Ga", 0.1663, 0.3328, 0.5335], ["Ga", 0.3355, 0.6683, 0.5339], ["Ga", 0.3336, 0.1675, 0.534], ["Ga", 0.5018, 0.5026, 0.5344], ["Ga", 0.6686, 0.8346, 0.5338], ["Ga", 0.4997, 0.9995, 0.5337], ["Ga", 0.6656, 0.3324, 0.5342], ["Ga", 0.8327, 0.6667, 0.5342], ["Ga", 0.8326, 0.1663, 0.5336], ["N", 0.1674, 0.6652, 0.5221], ["N", 0.3325, 0.9991, 0.5222], ["N", 0.1676, 0.1669, 0.522], ["N", 0.3348, 0.5013, 0.5224], ["N", 0.5019, 0.8346, 0.5218], ["N", 0.5009, 0.3352, 0.5222], ["N", 0.6673, 0.6681, 0.5218], ["N", 0.8338, 0.001, 0.5218], ["N", 0.6657, 0.1667, 0.5219], ["N", 0.8323, 0.4992, 0.5223], ["N", 0.0001, 0.8323, 0.5225], ["N", 0.9988, 0.3336, 0.5223], ["Ga", 0.1667, 0.6665, 0.4851], ["Ga", 0.3331, 0.9998, 0.4851], ["Ga", 0.1667, 0.1664, 0.485], ["Ga", 0.3339, 0.5004, 0.4851], ["Ga", 0.5005, 0.8336, 0.4848], ["Ga", 0.5002, 0.3337, 0.4851], ["Ga", 0.6669, 0.6669, 0.4849], ["Ga", 0.8335, 0.0001, 0.485], ["Ga", 0.6665, 0.1667, 0.4848], ["Ga", 0.8332, 0.5, 0.4852], ["Ga", 0.0001, 0.8333, 0.4853], ["Ga", 0.9997, 0.3336, 0.485], ["N", 0.0, 0.5, 0.4727], ["N", 0.1667, 0.8333, 0.4727], ["N", 0.0, 0.0, 0.4727], ["N", 0.1667, 0.3333, 0.4727], ["N", 0.3333, 0.6667, 0.4727], ["N", 0.3333, 0.1667, 0.4727], ["N", 0.5, 0.5, 0.4727], ["N", 0.6667, 0.8333, 0.4727], ["N", 0.5, 0.0, 0.4727], ["N", 0.6667, 0.3333, 0.4727], ["N", 0.8333, 0.6667, 0.4727], ["N", 0.8333, 0.1667, 0.4727], ["Ga", 0.0, 0.5, 0.4355], ["Ga", 0.1667, 0.8333, 0.4355], ["Ga", 0.0, 0.0, 0.4355], ["Ga", 0.1667, 0.3333, 0.4355], ["Ga", 0.3333, 0.6667, 0.4355], ["Ga", 0.3333, 0.1667, 0.4355], ["Ga", 0.5, 0.5, 0.4355], ["Ga", 0.6667, 0.8333, 0.4355], ["Ga", 0.5, 0.0, 0.4355], ["Ga", 0.6667, 0.3333, 0.4355], ["Ga", 0.8333, 0.6667, 0.4355], ["Ga", 0.8333, 0.1667, 0.4355], ["N", 0.1667, 0.6667, 0.4233], ["N", 0.3333, 1.0, 0.4233], ["N", 0.1667, 0.1667, 0.4233], ["N", 0.3333, 0.5, 0.4233], ["N", 0.5, 0.8333, 0.4233], ["N", 0.5, 0.3333, 0.4233], ["N", 0.6667, 0.6667, 0.4233], ["N", 0.8333, 1.0, 0.4233], ["N", 0.6667, 0.1667, 0.4233], ["N", 0.8333, 0.5, 0.4233], ["N", 0.0, 0.8333, 0.4233], ["N", 1.0, 0.3333, 0.4233], ["Ga", 0.1667, 0.6667, 0.386], ["Ga", 0.3333, 1.0, 0.386], ["Ga", 0.1667, 0.1667, 0.386], ["Ga", 0.3333, 0.5, 0.386], ["Ga", 0.5, 0.8333, 0.386], ["Ga", 0.5, 0.3333, 0.386], ["Ga", 0.6667, 0.6667, 0.386], ["Ga", 0.8333, 1.0, 0.386], ["Ga", 0.6667, 0.1667, 0.386], ["Ga", 0.8333, 0.5, 0.386], ["Ga", 0.0, 0.8333, 0.386], ["Ga", 1.0, 0.3333, 0.386], ["N", 0.0, 0.5, 0.3738], ["N", 0.1667, 0.8333, 0.3738], ["N", 0.0, 0.0, 0.3738], ["N", 0.1667, 0.3333, 0.3738], ["N", 0.3333, 0.6667, 0.3738], ["N", 0.3333, 0.1667, 0.3738], ["N", 0.5, 0.5, 0.3738], ["N", 0.6667, 0.8333, 0.3738], ["N", 0.5, 0.0, 0.3738], ["N", 0.6667, 0.3333, 0.3738], ["N", 0.8333, 0.6667, 0.3738], ["N", 0.8333, 0.1667, 0.3738], ["Ga", 0.0, 0.5, 0.3365], ["Ga", 0.1667, 0.8333, 0.3365], ["Ga", 0.0, 0.0, 0.3365], ["Ga", 0.1667, 0.3333, 0.3365], ["Ga", 0.3333, 0.6667, 0.3365], ["Ga", 0.3333, 0.1667, 0.3365], ["Ga", 0.5, 0.5, 0.3365], ["Ga", 0.6667, 0.8333, 0.3365], ["Ga", 0.5, 0.0, 0.3365], ["Ga", 0.6667, 0.3333, 0.3365], ["Ga", 0.8333, 0.6667, 0.3365], ["Ga", 0.8333, 0.1667, 0.3365], ["N", 0.1667, 0.6667, 0.3243], ["N", 0.3333, 1.0, 0.3243], ["N", 0.1667, 0.1667, 0.3243], ["N", 0.3333, 0.5, 0.3243], ["N", 0.5, 0.8333, 0.3243], ["N", 0.5, 0.3333, 0.3243], ["N", 0.6667, 0.6667, 0.3243], ["N", 0.8333, 1.0, 0.3243], ["N", 0.6667, 0.1667, 0.3243], ["N", 0.8333, 0.5, 0.3243], ["N", 0.0, 0.8333, 0.3243], ["N", 1.0, 0.3333, 0.3243], ["H", 0.3333, 1.0, 0.3049], ["H", 0.1667, 0.1667, 0.3049], ["H", 0.3333, 0.5, 0.3049], ["H", 0.5, 0.8333, 0.3049], ["H", 0.6667, 0.6667, 0.3049], ["H", 0.6667, 0.1667, 0.3049], ["H", 0.8333, 0.5, 0.3049], ["H", 0.0, 0.8333, 0.3049], ["H", 1.0, 0.3333, 0.3049], ["Ga", 0.9979, 0.4978, 0.0011], ["Ga", 0.1658, 0.8325, 0.9999], ["Ga", 0.9989, 0.9992, 0.0003], ["Ga", 0.1632, 0.3334, 0.9997], ["Ga", 0.3337, 0.6646, 0.9995], ["Ga", 0.3323, 0.1635, 0.9996], ["Ga", 0.5006, 0.5008, 0.0002], ["Ga", 0.665, 0.8334, 0.0], ["Ga", 0.4967, 0.9961, 0.9999], ["Ga", 0.6666, 0.3328, 0.0014], ["Ga", 0.8333, 0.669, 0.0024], ["Ga", 0.8336, 0.164, 0.0005], ["N", 0.166, 0.6657, 0.0116], ["N", 0.3324, 0.9979, 0.0124], ["N", 0.1659, 0.1663, 0.0118], ["N", 0.3327, 0.4971, 0.0119], ["N", 0.5, 0.8333, 0.0124], ["N", 0.4983, 0.3318, 0.012], ["N", 0.6654, 0.6685, 0.0127], ["N", 0.8325, 0.9977, 0.0125], ["N", 0.6651, 0.164, 0.0114], ["N", 0.8328, 0.5006, 0.013], ["N", 0.0016, 0.8347, 0.0127], ["N", 0.9974, 0.3313, 0.013], ["Ga", 0.167, 0.6669, 0.0491], ["Ga", 0.3333, 0.9999, 0.0494], ["Ga", 0.1668, 0.1669, 0.0491], ["Ga", 0.3331, 0.4994, 0.0491], ["Ga", 0.5001, 0.8334, 0.0493], ["Ga", 0.4992, 0.333, 0.0493], ["Ga", 0.6661, 0.6673, 0.0497], ["Ga", 0.8333, 0.9995, 0.0495], ["Ga", 0.6663, 0.1658, 0.0492], ["Ga", 0.8336, 0.5001, 0.0499], ["Ga", 0.0009, 0.8342, 0.0497], ["Ga", 0.0, 0.3329, 0.0497], ["N", 0.0, 0.5, 0.0617], ["N", 0.1667, 0.8333, 0.0617], ["N", 0.0, 0.0, 0.0617], ["N", 0.1667, 0.3333, 0.0617], ["N", 0.3333, 0.6667, 0.0617], ["N", 0.3333, 0.1667, 0.0617], ["N", 0.5, 0.5, 0.0617], ["N", 0.6667, 0.8333, 0.0617], ["N", 0.5, 0.0, 0.0617], ["N", 0.6667, 0.3333, 0.0617], ["N", 0.8333, 0.6667, 0.0617], ["N", 0.8333, 0.1667, 0.0617], ["Ga", 0.0, 0.5, 0.0989], ["Ga", 0.1667, 0.8333, 0.0989], ["Ga", 0.0, 0.0, 0.0989], ["Ga", 0.1667, 0.3333, 0.0989], ["Ga", 0.3333, 0.6667, 0.0989], ["Ga", 0.3333, 0.1667, 0.0989], ["Ga", 0.5, 0.5, 0.0989], ["Ga", 0.6667, 0.8333, 0.0989], ["Ga", 0.5, 0.0, 0.0989], ["Ga", 0.6667, 0.3333, 0.0989], ["Ga", 0.8333, 0.6667, 0.0989], ["Ga", 0.8333, 0.1667, 0.0989], ["N", 0.1667, 0.6667, 0.1111], ["N", 0.3333, 1.0, 0.1111], ["N", 0.1667, 0.1667, 0.1111], ["N", 0.3333, 0.5, 0.1111], ["N", 0.5, 0.8333, 0.1111], ["N", 0.5, 0.3333, 0.1111], ["N", 0.6667, 0.6667, 0.1111], ["N", 0.8333, 1.0, 0.1111], ["N", 0.6667, 0.1667, 0.1111], ["N", 0.8333, 0.5, 0.1111], ["N", 0.0, 0.8333, 0.1111], ["N", 1.0, 0.3333, 0.1111], ["Ga", 0.1667, 0.6667, 0.1484], ["Ga", 0.3333, 1.0, 0.1484], ["Ga", 0.1667, 0.1667, 0.1484], ["Ga", 0.3333, 0.5, 0.1484], ["Ga", 0.5, 0.8333, 0.1484], ["Ga", 0.5, 0.3333, 0.1484], ["Ga", 0.6667, 0.6667, 0.1484], ["Ga", 0.8333, 1.0, 0.1484], ["Ga", 0.6667, 0.1667, 0.1484], ["Ga", 0.8333, 0.5, 0.1484], ["Ga", 0.0, 0.8333, 0.1484], ["Ga", 1.0, 0.3333, 0.1484], ["N", 0.0, 0.5, 0.1606], ["N", 0.1667, 0.8333, 0.1606], ["N", 0.0, 0.0, 0.1606], ["N", 0.1667, 0.3333, 0.1606], ["N", 0.3333, 0.6667, 0.1606], ["N", 0.3333, 0.1667, 0.1606], ["N", 0.5, 0.5, 0.1606], ["N", 0.6667, 0.8333, 0.1606], ["N", 0.5, 0.0, 0.1606], ["N", 0.6667, 0.3333, 0.1606], ["N", 0.8333, 0.6667, 0.1606], ["N", 0.8333, 0.1667, 0.1606], ["Ga", 0.0, 0.5, 0.1979], ["Ga", 0.1667, 0.8333, 0.1979], ["Ga", 0.0, 0.0, 0.1979], ["Ga", 0.1667, 0.3333, 0.1979], ["Ga", 0.3333, 0.6667, 0.1979], ["Ga", 0.3333, 0.1667, 0.1979], ["Ga", 0.5, 0.5, 0.1979], ["Ga", 0.6667, 0.8333, 0.1979], ["Ga", 0.5, 0.0, 0.1979], ["Ga", 0.6667, 0.3333, 0.1979], ["Ga", 0.8333, 0.6667, 0.1979], ["Ga", 0.8333, 0.1667, 0.1979], ["N", 0.1667, 0.6667, 0.2101], ["N", 0.3333, 1.0, 0.2101], ["N", 0.1667, 0.1667, 0.2101], ["N", 0.3333, 0.5, 0.2101], ["N", 0.5, 0.8333, 0.2101], ["N", 0.5, 0.3333, 0.2101], ["N", 0.6667, 0.6667, 0.2101], ["N", 0.8333, 1.0, 0.2101], ["N", 0.6667, 0.1667, 0.2101], ["N", 0.8333, 0.5, 0.2101], ["N", 0.0, 0.8333, 0.2101], ["N", 1.0, 0.3333, 0.2101], ["H", 0.3333, 1.0, 0.2295], ["H", 0.1667, 0.1667, 0.2295], ["H", 0.3333, 0.5, 0.2295], ["H", 0.5, 0.8333, 0.2295], ["H", 0.6667, 0.6667, 0.2295], ["H", 0.6667, 0.1667, 0.2295], ["H", 0.8333, 0.5, 0.2295], ["H", 0.0, 0.8333, 0.2295], ["H", 1.0, 0.3333, 0.2295], ["O", 0.666, 0.3208, 0.5701], ["Sc", 0.8608, 0.0129, 0.5915], ["O", 0.8643, 0.873, 0.9225], ["O", 0.1683, 0.1758, 0.8702], ["O", 0.432, 0.4533, 0.8602], ["O", 0.0917, 0.9737, 0.835], ["O", 0.9773, 0.4626, 0.9665], ["O", 0.246, 0.0338, 0.7769], ["O", 0.3248, 0.3315, 0.6112], ["O", 0.1797, 0.8283, 0.5694], ["O", 0.2709, 0.8873, 0.8269], ["O", 0.5899, 0.4285, 0.919], ["O", 0.0994, 0.101, 0.6749], ["Nb", 0.9616, 0.3304, 0.9437], ["O", 0.5265, 0.9103, 0.8282], ["Sc", 0.4732, 0.7811, 0.9407], ["O", 0.0694, 0.6654, 0.8825], ["O", 0.5198, 0.5088, 0.5697], ["Sc", 0.8414, 0.5036, 0.5921], ["O", 0.9975, 0.5188, 0.5694], ["O", 0.2812, 0.2963, 0.913], ["Sc", 0.1735, 0.1774, 0.947], ["O", 0.3146, 0.1407, 0.9648], ["O", 0.4644, 0.9726, 0.9645], ["Sc", 0.3214, 0.9942, 0.5872], ["Sc", 0.121, 0.8175, 0.8531], ["Nb", 0.4616, 0.7262, 0.8388], ["O", 0.6045, 0.6944, 0.8233], ["O", 0.6564, 0.0002, 0.6072], ["O", 0.8012, 0.2821, 0.9246], ["O", 0.3042, 0.229, 0.7356], ["Nb", 0.3947, 0.0868, 0.643], ["Nb", 0.0081, 0.0784, 0.849], ["O", 0.4916, 0.265, 0.8772], ["Nb", 0.7168, 0.6942, 0.8506], ["O", 0.3567, 0.6659, 0.9659], ["O", 0.5977, 0.0656, 0.875], ["Sc", 0.1614, 0.6528, 0.5925], ["O", 0.5318, 0.6958, 0.6096], ["Nb", 0.1628, 0.3345, 0.6028], ["O", 0.6929, 0.6092, 0.8835], ["Sc", 0.2728, 0.0636, 0.8129], ["O", 0.7989, 0.3192, 0.6112], ["Nb", 0.4357, 0.9814, 0.852], ["O", 0.665, 0.4961, 0.8353], ["O", 0.219, 0.9826, 0.6222], ["O", 0.1587, 0.8423, 0.9644], ["Nb", 0.5013, 0.3393, 0.8441], ["O", 0.4132, 0.6289, 0.9121], ["Sc", 0.2361, 0.6219, 0.896], ["O", 0.1962, 0.4548, 0.8725], ["Sc", 0.6363, 0.236, 0.9015], ["O", 0.3522, 0.8344, 0.6095], ["O", 0.9875, 0.1629, 0.9267], ["Sc", 0.4712, 0.4959, 0.8993], ["O", 0.9901, 0.9906, 0.9645], ["O", 0.522, 0.054, 0.6648], ["O", 0.407, 0.2342, 0.6552], ["O", 0.0012, 0.1723, 0.6124], ["Nb", 0.6821, 0.1735, 0.5922], ["O", 0.0944, 0.4411, 0.9177], ["O", 0.3576, 0.7741, 0.8649], ["O", 0.2605, 0.9519, 0.6746], ["Sc", 0.4773, 0.336, 0.5919], ["Nb", 0.6871, 0.5032, 0.9493], ["O", 0.3184, 0.8186, 0.9232], ["Nb", 0.87, 0.5879, 0.8874], ["O", 0.0525, 0.2191, 0.827], ["O", 0.7861, 0.4053, 0.8806], ["O", 0.1643, 0.3392, 0.5679], ["O", 0.2848, 0.9738, 0.8726], ["Nb", 0.2616, 0.0603, 0.7413], ["O", 0.1712, 0.9951, 0.924], ["Sc", 0.7154, 0.9667, 0.8801], ["O", 0.3518, 0.694, 0.5691], ["Nb", 0.4944, 0.8229, 0.5929], ["O", 0.5839, 0.75, 0.8687], ["O", 0.8081, 0.6489, 0.5692], ["O", 0.9038, 0.7096, 0.8552], ["O", 0.5016, 0.9981, 0.5695], ["Sc", 0.9877, 0.822, 0.9433], ["Nb", 0.0844, 0.9464, 0.6841], ["O", 0.4741, 0.1471, 0.8321], ["O", 0.8089, 0.155, 0.569], ["O", 0.6639, 0.8272, 0.5694], ["Nb", 0.8189, 0.9858, 0.9413], ["O", 0.1692, 0.4993, 0.6116], ["Nb", 0.6735, 0.6638, 0.5928], ["O", 0.8241, 0.9014, 0.8515], ["O", 0.312, 0.5741, 0.8241], ["O", 0.4991, 0.1558, 0.6103], ["O", 0.6757, 0.9584, 0.9177], ["O", 0.4078, 0.0358, 0.7259], ["Sc", 0.3007, 0.1343, 0.8963], ["O", 0.5466, 0.5171, 0.9656], ["O", 0.6778, 0.3554, 0.9662], ["O", 0.0979, 0.9401, 0.7212], ["Sc", 0.2438, 0.3877, 0.8401], ["O", 0.6631, 0.5097, 0.6093], ["O", 0.6721, 0.8555, 0.9642], ["Sc", 0.0076, 0.8307, 0.6237], ["O", 0.9884, 0.0033, 0.5688], ["O", 0.8425, 0.1506, 0.9653], ["Nb", 0.4154, 0.9574, 0.6938], ["O", 0.913, 0.1289, 0.8759], ["O", 0.3401, 0.2774, 0.8228], ["Nb", 0.3263, 0.9669, 0.9422], ["O", 0.137, 0.3146, 0.9651], ["O", 0.9669, 0.8141, 0.6607], ["O", 0.4007, 0.7972, 0.6973], ["O", 0.0012, 0.6609, 0.6117], ["O", 0.8292, 0.8223, 0.6093], ["O", 0.8365, 0.675, 0.9671], ["Sc", 0.1006, 0.2853, 0.8956], ["O", 0.8717, 0.6198, 0.9226], ["O", 0.4474, 0.1162, 0.919], ["O", 0.3529, 0.1687, 0.5689]]}, "definitions": "The barrier for holes is the channel's valence edge less the insulator's, and that for electrons is the insulator's conduction edge less the channel's. By our own rule, the glass's valence edge passes over one filled level for every 20 anions, which in oxides usually puts it 0.2 to 0.7 eV under the highest, and with nitrogen can put it further. Its conduction edge passes over up to as many empty levels that are spread over fewer than ten atoms.", "run_times": ["r²SCAN and HSE06 on the channel's crystal (4 atoms): 11 s on 16 vCPUs (Intel Xeon).", "melt, quench and vibrations of the glass with PET-MAD, 6 runs (102 atoms): 2,188 to 2,890 s each on 4 vCPUs (AMD EPYC).", "r²SCAN relaxation of the glass in the DFT code, 6 runs (102 atoms): 242 to 482 s each on 16 vCPUs (AMD EPYC).", "levels of the glass in the DFT code, once with HSE06 and twice with dielectric-dependent PBE0, 6 runs (102 atoms): 262 to 445 s each on 16 vCPUs (AMD EPYC, Intel Xeon).", "melt and quench of the insulator on the channel with PET-MAD, 10 runs (285 atoms): 1,416 to 2,450 s each on 16 vCPUs (AMD EPYC).", "r²SCAN relaxation of the stack in the DFT code, 10 runs (375 atoms): 530 to 1,144 s each on 16 vCPUs (AMD EPYC, Intel Xeon)."]}